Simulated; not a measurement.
{"formula": "Bi(HF)(BF4)2F", "space_group": "P2_1/m", "property": "relaxed structure and formation energy", "method": {"name": "r²SCAN+rVV10", "program": "dft", "known_error": "On layered crystals in our tests, it missed measured formation enthalpies by 0.08 eV per atom and volumes by 1.9% on average; but in 131 F-rich crystals, r²SCAN+rVV10, mostly without a U, made every volume smaller than the measured one, by 6% on average. Its competing phases and elements may have used any of our builds. Put on one zero, their energies agreed within 0.13 meV per atom in nine of ten, but about one magnetic run in fifty ended in another state."}, "notes": ["A learned potential took the relaxation's first steps, and DFT finished it. No distortion of lower symmetry was looked for, except any that an order of spins or orbitals brings, so the crystal may be unstable against one.", "The values with spin–orbit coupling rest on a further run, with no atom moved. All the others leave it out. In our tests on four compounds of Pb, formation energies lay 0.12 eV per atom below measured enthalpies on average without the coupling, and 0.03 below with it.", "The hull is built from a list of measured and predicted phases of these elements, in the same method. Most of those were relaxed by a learned potential and then loosely by DFT, which in a few left the potential's cell as it was.", "Without spin–orbit coupling, which lowers free atoms of Tl, Pb, Bi and Po, the cohesive energy is too high.", "A label such as B1 counts that element's sites, in the structure's order.", "Our list of phases has no other structure of this formula, so none was compared.", "Without spin–orbit coupling, the gap in r²SCAN+rVV10 of a compound of Pb, Bi or Po can be far wider than the real one, as it is in PbTe and Bi₂Te₃.", "With spin–orbit coupling a gap in r²SCAN+rVV10 is usually too narrow, so it needn't be nearer the real one than the gap without."], "structure": {"cell": {"a": 6.891, "b": 5.841, "c": 8.665, "beta": 111.12}, "sites": [["Bi", "2e", 0.2227, 0.25, 0.1532], ["B", "2e", 0.4234, 0.25, 0.8118], ["B", "2e", 0.751, 0.25, 0.5477], ["H", "2e", 0.929, 0.25, 0.3451], ["F", "2a", 0, 0, 0], ["F", "2e", 0.2652, 0.25, 0.8819], ["F", "2e", 0.3417, 0.25, 0.6447], ["F", "2e", 0.5785, 0.25, 0.4028], ["F", "2e", 0.9329, 0.25, 0.5097], ["F", "2e", 0.9212, 0.25, 0.23], ["F", "4f", 0.2469, 0.5546, 0.3573], ["F", "4f", 0.4497, 0.555, 0.1269]], "relaxed_in": "r²SCAN+rVV10", "before_relaxation": {"source": "a guess, made by putting other elements into another crystal's structure, and relaxing or resizing it with learned potentials", "space_group": "P2_1/m", "cell": {"a": 7.013, "b": 5.868, "c": 8.703, "beta": 111.12}, "sites": [["Bi", "2e", 0.2229, 0.25, 0.1513], ["B", "2e", 0.4244, 0.25, 0.8114], ["B", "2e", 0.7476, 0.25, 0.5506], ["H", "2e", 0.9317, 0.25, 0.3469], ["F", "2a", 0, 0, 0], ["F", "2e", 0.2692, 0.25, 0.8823], ["F", "2e", 0.3419, 0.25, 0.6452], ["F", "2e", 0.576, 0.25, 0.4083], ["F", "2e", 0.9254, 0.25, 0.5111], ["F", "2e", 0.9321, 0.25, 0.235], ["F", "4f", 0.2486, 0.5555, 0.3533], ["F", "4f", 0.4506, 0.5557, 0.1278]]}}, "values": {"formation_energy_eV_per_atom": -2.77, "energy_above_hull_meV_per_atom": 0, "cohesive_energy_eV_per_atom": 4.65, "band_gap_eV": 6.71, "gap_is_direct": true, "least_direct_gap_eV": 6.71, "density_g_per_cm3": 4.3, "volume_Å3_per_atom": 11.62, "magnetic_order": "none", "formation_energy_with_spin_orbit_eV_per_atom": -2.724, "band_gap_with_spin_orbit_eV": 4.96, "least_direct_gap_with_spin_orbit_eV": 4.98, "dimensions_of_bonding": 2, "is_polar": false, "nearest_neighbours_Å": {"H–F": 0.98, "B–F": 1.35, "Bi–F": 2.19}, "neighbours": {"Bi": "9 F at 2.19 to 2.62 Å", "B1 and B2": "4 F at 1.35 to 1.43 Å", "H": "1 F at 0.98 Å, facing 1 F at 1.42 Å (F–H···F 178°)", "F1": "2 Bi at 2.19 Å (180° apart)", "F2, F4, F7 and F8": "1 B at 1.38 to 1.43 Å and 1 Bi at 2.44 to 2.62 Å (B–F–Bi 141 to 172°)", "F3 and F5": "1 B at 1.35 to 1.41 Å", "F6": "1 H at 0.98 Å and 1 Bi at 2.40 Å"}, "lowest_mixture_of_other_formulas": [{"formula": "Bi(BF4)3", "space_group": "P6_3/m", "share_of_atoms": 0.762, "formation_energy_eV_per_atom": -2.964, "structure_is_by_analogy": true}, {"formula": "HF", "space_group": "Cmc2_1", "share_of_atoms": 0.143, "formation_energy_eV_per_atom": -1.678, "structure_is_from": "our own calculations"}, {"formula": "BiF3", "space_group": "Pnma", "share_of_atoms": 0.095, "formation_energy_eV_per_atom": -2.671, "structure_is_from": "the Materials Project"}], "energy_above_that_mixture_meV_per_atom": -17}, "notes_on_the_results": {"notes": ["Through its 9 F, Bi shares corners with 2 Bi and 6 B. Through its 4 F, each B shares corners with 3 Bi.", "The strongest bonds, judged by their lengths, form layers, and the shortest contact between those is H–F at 1.42 Å. Between atoms other than H it is F–F at 2.40 Å.", "The formation energy is relative to rhombohedral Bi, α-rhombohedral B, H₂ molecules and F₂ molecules.", "The relaxed crystal is itself among the listed phases, one built by analogy with a form of NdB₂HF₁₀.", "No moments survive from a start with parallel spins.", "The band gap is direct, at the zone-boundary point k = (0.5, 0, −0.5). The conduction bands are as low at Γ, to within 0.01 eV. Here k is in the reciprocal axes of the conventional cell."]}, "run_times": {"relaxation_and_ground_state": ["The learned potential PET-MAD, first guess at the structure, which DFT may not use (28 atoms): 10 s on 4 vCPUs (AMD EPYC).", "r²SCAN+rVV10 single point (28 atoms, 36 k-points, spin-polarised): 16 s on 16 vCPUs (Intel Xeon).", "r²SCAN+rVV10 single point (28 atoms, 24 k-points): 10 s on 4 vCPUs (Intel Xeon).", "r²SCAN+rVV10 relaxation, 2 runs (28 atoms): 18 s (144 k-points, 2 steps) and 27 s (36 k-points, 9 steps) on 16 vCPUs (Intel Xeon).", "r²SCAN+rVV10 single point with band energies, 2 runs (28 atoms, 36 k-points): 8 s (bands at 29 k-points) and 16 s (bands at 77 k-points) on 16 vCPUs (Intel Xeon).", "r²SCAN+rVV10+SOC single point with band energies, 2 runs (28 atoms, 24 k-points): 21 s (bands at 14 k-points) and 37 s (with a search for the band edges over many further k-points) on 16 vCPUs (Intel Xeon).", "Together these used 39 vCPU-minutes."]}}